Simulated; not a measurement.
{"formula": "CaSb2Te4", "space_group": "R-3m", "property": "Seebeck coefficient against doping and temperature", "of": {"carriers": "holes"}, "method": {"name": "Boltzmann equation at a constant relaxation time, on r²SCAN's bands with spin–orbit coupling and without rVV10", "program": "The DFT code and BoltzTraP2 26.3.1", "known_error": "In our tests on 18 doped crystals with gaps under 1 eV in r²SCAN, it missed 76 measured coefficients by 24 μV/K in the median, and nine in ten by under 100. Our checks add no k-points between the lines that a note describes, so a value can occasionally be off by several times what they show, above all where many bands cross near an edge, as in a supercell."}, "notes": ["The undoped values hang on the gap, and the coefficient above all on the assumption that electrons and holes have the same relaxation time. At 300 K they hold only for a perfect crystal, since a real one's defects can outnumber so few carriers.", "Each mass is that of one parabolic band with as many holes and the same conductivity or Seebeck coefficient. Those are of the holes alone, and count the undoped crystal's own among them.", "The values without an axis are for grains of all orientations side by side.", "While one sign of carrier conducts, the coefficient depends on how the relaxation time changes with energy, and not on its length. The second set of values has scattering in proportion to the density of states, which in doped crystals missed measurements by more, nearly always falling short, and sometimes had the wrong sign.", "Doping only moves the Fermi level in the static crystal's bands, which is crude at 10²¹ per cm³. Phonon drag and polarons are left out, and whether the crystal can be so doped or so heated isn't calculated.", "The remaining notes are on the crystal's structure and ground state.", "The ground state's two gaps alone don't show whether spin–orbit coupling has inverted the bands.", "Without spin–orbit coupling, a narrow gap in r²SCAN+rVV10 of a compound of Sb, Te, Hg or Tl can be too wide as well as too narrow.", "With spin–orbit coupling a gap in r²SCAN+rVV10 is usually too narrow, unless the bands are inverted, so it needn't be nearer the real one than the gap without."], "caution": "Some of these results are doubtful; see the notes after them.", "structure": {"cell": {"a": 4.341, "c": 42.361}, "sites": [["Ca", "3a", 0, 0, 0], ["Sb", "6c", 0, 0, 0.4254], ["Te", "6c", 0, 0, 0.1309], ["Te", "6c", 0, 0, 0.2885]], "relaxed_in": "r²SCAN+rVV10", "starting_structure": "a calculated one, made by putting other elements into a structure from the Materials Project or the Crystallography Open Database and relaxing it with the learned potential PET-OMat"}, "values": {"net_doping_per_cm3": [1e+18, 1e+19, 1e+20, 1e+21], "seebeck_coefficient_microvolt_per_K": {"300 K": [336, 177, 83, 18], "600 K": [259, 293, 139, 53], "900 K": [-25, 224, 186, 91]}, "seebeck_coefficient_with_scattering_by_density_of_states_microvolt_per_K": {"300 K": [239, 70, 19, 14], "600 K": [95, 171, 50, 3], "900 K": [-98, 79, 85, 8]}, "seebeck_coefficient_by_axis_microvolt_per_K": {"a": {"300 K": [338, 179, 84, 19], "600 K": [248, 294, 139, 54], "900 K": [-38, 218, 185, 90]}, "c": {"300 K": [325, 160, 70, 9], "600 K": [347, 282, 141, 52], "900 K": [100, 280, 195, 101]}}, "conductivity_over_relaxation_time_1e18_per_ohm_m_s": {"300 K": [0.095, 0.8, 5.0, 18], "600 K": [0.087, 0.56, 4.3, 19], "900 K": [0.41, 0.56, 3.6, 20]}, "conductivity_over_relaxation_time_by_axis_1e18_per_ohm_m_s": {"a": {"300 K": [0.12, 1.0, 6.7, 23], "600 K": [0.12, 0.74, 5.7, 25], "900 K": [0.57, 0.75, 4.8, 26]}, "c": {"300 K": [0.04, 0.33, 1.6, 6.9], "600 K": [0.029, 0.2, 1.4, 7.4], "900 K": [0.11, 0.19, 1.3, 7.8]}}, "undoped_seebeck_coefficient_microvolt_per_K": {"300 K": -173, "600 K": -96, "900 K": -67}, "undoped_seebeck_coefficient_with_scattering_by_density_of_states_microvolt_per_K": {"300 K": -270, "600 K": -175, "900 K": -118}, "undoped_seebeck_coefficient_by_axis_microvolt_per_K": {"a": {"300 K": -206, "600 K": -113, "900 K": -79}, "c": {"300 K": 154, "600 K": 90, "900 K": 58}}, "undoped_conductivity_over_relaxation_time_1e18_per_ohm_m_s": {"300 K": 0.00082, "600 K": 0.073, "900 K": 0.42}, "undoped_conductivity_over_relaxation_time_by_axis_1e18_per_ohm_m_s": {"a": {"300 K": 0.0011, "600 K": 0.1, "900 K": 0.58}, "c": {"300 K": 0.00022, "600 K": 0.018, "900 K": 0.11}}, "undoped_carriers_of_each_sign_per_cm3": {"300 K": 3200000000000000.0, "600 K": 4.6e+17, "900 K": 3.9e+18}, "fermi_level_below_the_valence_band_top_eV": {"300 K": [-0.03, 0.04, 0.15, 0.43], "600 K": [-0.14, -0.03, 0.12, 0.42], "900 K": [-0.19, -0.11, 0.08, 0.4]}, "conductivity_mass_in_electron_masses": {"300 K": [0.3, 0.35, 0.56, 1.6], "600 K": [0.48, 0.5, 0.66, 1.5], "900 K": [0.66, 0.67, 0.78, 1.4]}, "seebeck_mass_in_electron_masses": {"300 K": [0.29, 0.36, 0.62, 0.6], "600 K": [0.47, 0.5, 0.59, 0.9], "900 K": [0.57, 0.58, 0.62, 1.1]}, "highest_power_factor_over_relaxation_time_1e10_W_per_m_K2_s": {"300 K": 3.6, "600 K": 8.4, "900 K": 17}, "doping_at_that_power_factor_per_cm3": {"300 K": 6e+19, "600 K": 8e+19, "900 K": 1e+21}, "seebeck_coefficient_at_that_power_factor_microvolt_per_K": {"300 K": 102, "600 K": 151, "900 K": 91}, "with_a_coefficient_of_at_least_100_microvolt_per_K": {"highest_power_factor_over_relaxation_time_1e10_W_per_m_K2_s": {"900 K": 13}, "doping_at_that_power_factor_per_cm3": {"900 K": 2e+20}, "seebeck_coefficient_at_that_power_factor_microvolt_per_K": {"900 K": 154}}, "gap_of_these_bands_eV": 0.35}, "ground_state": {"method": "r²SCAN+rVV10", "program": "dft", "energy_above_hull_meV_per_atom": 39, "magnetic_order": "none"}, "notes_on_the_results": {"notes": ["The undoped crystal's own electrons and holes change the coefficient by 10 μV/K or more up to 10¹⁸ per cm³ at 600 K and up to 10¹⁹ at 900 K, and the second set's often at heavier doping and lower temperature too. Those values, of which some even have their sign reversed, hang on the gap, and on giving electrons and holes the same relaxation time. r²SCAN usually makes a gap too narrow. HSE06 gives these bands a gap of 0.53 eV.", "The bands have a gap of 0.35 eV, against a gap of 0.69 eV without spin–orbit coupling.", "The sums count the calculated bands' states within 1.2 eV of the band edges, with BoltzTraP2's limit on the Fermi function's argument (fd._FD_XMAX) set to 60. For the second set, our script finds the mean squared velocity at each energy in bins of 0.005 meV, on up to eight randomly shifted k-meshes.", "BoltzTraP2 interpolated the bands from 530 k-points that symmetry leaves distinct, and misses further points near the edges by about 1 meV. The crystal's lattice planes lie up to 14.1 Å apart, so each k-point near a band edge was put on a line of 16 across the zone, at right angles to those planes. As a check, the sums were repeated with lines of half as many, and with a Fourier series that is smoother from one line to the next, each time with other random shifts. That changes the given tables of Seebeck coefficients and conductivities by 3% or less, with a coefficient's size taken as at least 86 μV/K and at most 500.", "The highest power factor is sought among the dopings of 10¹⁷ to 10²¹ per cm³ that give the coefficient the carriers' own sign, and leave the Fermi level within 0.5 eV of the gap. At 900 K it is still rising at one of those limits. At 900 K its coefficient is under 100 μV/K in size, so the carriers' own conduction of heat would leave a poor thermoelectric."]}, "run_times": {"this_property": ["r²SCAN single point, 2 runs (7 atoms): 5 s (196 k-points) and 7 s (49 k-points) on 4 vCPUs.", "r²SCAN single point with band energies, 2 runs (7 atoms, 98 k-points): 4 s (bands at 3 k-points) and 18 s (bands at 88 k-points) on 4 vCPUs.", "r²SCAN+SOC single point with band energies, 4 runs (7 atoms, 100 k-points): from 27 s (bands at 20 k-points) to 53 s (bands at 37 k-points) on 4 vCPUs (Intel Xeon), summing to 2.7 min.", "r²SCAN+SOC single point with band energies, 2 runs (7 atoms, 100 k-points): 5.5 min (bands at 222 k-points) and 5.5 min (bands at 221 k-points) on 4 vCPUs (Intel Xeon).", "BoltzTraP2, band interpolation and Boltzmann transport, 3 runs (7 atoms, 9 bands): from 52 s (274 irreducible k-points) to 64 s (530 irreducible k-points) on 4 vCPUs (AMD EPYC), summing to 2.8 min.", "Together these used 68 vCPU-minutes."]}}